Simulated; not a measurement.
{"formula": "Ca3Ga3N5", "space_group": "P-1", "property": "effective masses", "method": {"name": "r²SCAN without spin–orbit coupling or phonons, as the bare bands' conductivity masses, averaged over each edge's carriers at 300 K", "program": "The DFT code and BoltzTraP2 26.3.1", "known_error": "In our tests against HSE06 with spin–orbit coupling, r²SCAN's mean masses were 8% off for the electrons of 12 semiconductors and 13% off for the holes of nine, which were mostly too light."}, "notes": ["A carrier's mass is the harmonic mean over directions.", "The distance to the next band is the least at one k-point, among the states within 0.1 eV of the edge.", "The remaining notes are on the crystal's structure and ground state.", "The gap in r²SCAN is typically 20 to 30% too narrow, by our tests."], "values": {"electron_mass_mₑ": 0.27, "electron_masses_by_direction_mₑ": {"at 11° from [1−1−1]": 0.25, "at 16° from [111]": 0.26, "at 15° from [1−11]": 0.3}, "electron_density_of_states_mass_mₑ": 0.26, "effective_density_of_conduction_states_at_300_K_per_cm3": 3.3e+18, "conduction_bottom_at": "Γ", "distance_to_the_next_conduction_band_eV": 1.52, "hole_mass_mₑ": 1.3, "hole_masses_by_direction_mₑ": {"at 21° from [111]": 0.72, "at 15° from [10−1]": 1.7, "at 8° from [1−11]": 4.2}, "hole_density_of_states_mass_mₑ": 1.7, "effective_density_of_valence_states_at_300_K_per_cm3": 5.6e+19, "valence_top_at": "Γ", "distance_to_the_next_valence_band_eV": 0.15}, "structure": {"cell": {"a": 5.844, "b": 6.858, "c": 8.394, "alpha": 107.43, "beta": 105.77, "gamma": 95.23}, "sites": [["Ca", "2i", 0.155, 0.1401, 0.1964], ["Ca", "2i", 0.1644, 0.3661, 0.8812], ["Ca", "2i", 0.3173, 0.913, 0.6066], ["Ga", "2i", 0.2121, 0.4453, 0.565], ["Ga", "2i", 0.3633, 0.6331, 0.2844], ["Ga", "2i", 0.4054, 0.8124, 0.9692], ["N", "2i", 0.1042, 0.5669, 0.3822], ["N", "2i", 0.2154, 0.7307, 0.0977], ["N", "2i", 0.2576, 0.028, 0.8888], ["N", "2i", 0.3492, 0.1973, 0.5098], ["N", "2i", 0.4717, 0.6026, 0.7834]], "relaxed_in": "r²SCAN", "starting_structure": "a calculated one from the Materials Project"}, "ground_state": {"method": "r²SCAN", "program": "dft", "energy_above_hull_meV_per_atom": 35, "magnetic_order": "none"}, "run_times": {"this_property": ["r²SCAN single point with band energies, 5 runs (22 atoms, 36 k-points): from 13 s (bands at 106 k-points) to 27 s (bands at 320 k-points) on 16 vCPUs (AMD EPYC), summing to 1.9 min.", "BoltzTraP2, band interpolation and Boltzmann transport (22 atoms, 5 bands, 632 irreducible k-points): 10 s on 4 vCPUs (AMD EPYC).", "Together these used 30 vCPU-minutes."]}}